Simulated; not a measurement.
{"formula": "Gd3MnAlS7", "space_group": "P6_3", "property": "altermagnetism and spin splitting", "method": {"name": "r²SCAN", "program": "dft", "known_error": "Its classing of a given order agreed with a second analysis for all 137 antiferromagnets in our tests, so it is as sure as the calculated order and structure."}, "notes": ["These values belong to the calculated collinear order, which may well not be the real one, and another order would have others.", "The remaining notes are on the crystal's structure and ground state.", "r²SCAN can choose the wrong magnetic order, or give one to a crystal that really has none."], "caution": "The crystal's structure or ground state is in some doubt; see the notes after the results.", "structure": {"cell": {"a": 9.764, "c": 6.155}, "sites": [["Gd", "6c", 0.1512, 0.3791, 0], ["Mn", "2a", 0, 0, 0.3169], ["Al", "2b", "1/3", "2/3", 0.423], ["S", "2b", "1/3", "2/3", 0.7856], ["S", "6c", 0.1016, 0.2407, 0.582], ["S", "6c", 0.0941, 0.5732, 0.27]], "relaxed_in": "r²SCAN", "starting_structure": "a calculated one from the Materials Project"}, "values": {"is_altermagnet": false, "largest_spin_moment_within_a_sphere_μB": 6.98, "best_other_order_less_best_altermagnet_meV_per_magnetic_atom": -0.5}, "ground_state": {"method": "r²SCAN", "program": "dft", "energy_above_hull_meV_per_atom": 2, "magnetic_order": "antiferromagnetic"}, "notes_on_the_results": {"notes": ["In the calculated order, Mn spins are opposed in all of the Mn–Mn pairs at 3.08 Å. In the calculated order, Gd spins are opposed in 2/3 of the Gd–Gd pairs at 4.26 Å and in all at 4.46 Å. The real crystal's pattern can be another.", "It isn't an altermagnet, since a translation takes one spin's atoms to the other's, which makes the two spins' bands the same at every k-point. Of the orders that were searched, the best altermagnet lies within 0.5 meV per Gd or Mn atom of it, which is too close to rank. That compares the best order of each sort on the structure and k-points of the search's rougher runs, and so leaves out what each gains by relaxing.", "The remaining notes are on the crystal's structure and ground state.", "Without a U, the gap in r²SCAN of a compound with moments on an open d shell can be several times too narrow."]}}